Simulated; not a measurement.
{"formula": "BaIr4Ge6", "space_group": "I-42m", "property": "optical response and colour of a metal", "method": {"name": "r²SCAN", "program": "dft", "known_error": "In our tests on 21 metals, its reflectance near 633 nm missed the measured one by 4 percentage points in the median, but by 19 to 28 in copper, TiN and AuAl₂, and in an earlier test by 38 in VN."}, "notes": ["The spectrum is that of independent particles, without local fields or spin–orbit coupling. The free electrons' damping isn't calculated, but taken as 0.1 eV. The transitions between bands are smeared by 0.1 eV, and their lifetimes, which would smooth peaks and dips, are left out.", "A reflectance is a flat surface's at normal incidence, and the colour is that of its mirror reflection in daylight. They and ε are means over polarisations. The film is free-standing and has that mean ε, and the sunlight is AM1.5G. The sphere is far smaller than the wavelength, and a value for a range is a mean over photon energy.", "The lowest plasmon is taken as the first energy at which ε₁ rises through zero with an ε₂ under 2, or under 5 if that zero is sharp. The strongest peak of energy loss can lie far higher. Over 8 eV ε₁ often grazes zero, so the plasmon can be many eV wide, and another zero could have counted. Its energy hasn't been tested against measurement."], "structure": {"cell": {"a": 6.752, "c": 8.972}, "sites": [["Ba", "2a", 0, 0, 0], ["Ir", "8i", 0.1739, 0.1739, 0.4089], ["Ge", "4c", 0, 0.5, 0], ["Ge", "8i", 0.1755, 0.1755, 0.6922]], "relaxed_in": "r²SCAN", "starting_structure": "a calculated one from the Open Quantum Materials Database"}, "values": {"unscreened_plasma_energy_of_free_electrons_eV": 2.83, "least_unscreened_plasma_energy_over_polarisations_eV": 0.98, "polarisation_of_plasmon_and_onset": "across c", "lowest_plasmon_eV": 17.24, "interband_onset_eV": null, "reflectance_percent": {"450 nm": 48, "550 nm": 46, "633 nm": 48, "650 nm": 48}, "permittivity_at_633_nm": {"ε1": 17, "ε2": 17}, "interband_ε2": {"0.5 eV": 23, "0.75 eV": 6.9, "1 eV": 7.9, "1.25 eV": 7.6, "1.5 eV": 7.0, "2 eV": 17, "3 eV": 18, "5 eV": 10}, "colour_CIELAB": {"L*": 74, "a*": 0, "b*": -1, "C*": 1}, "sunlight_absorbed_by_an_opaque_piece_percent": 55, "daylight_through_a_10_nm_film_percent": 24, "width_of_hyperbolic_range_eV": 0.15, "absorption_of_a_small_sphere_in_water_um2_per_um3": {"400 to 700 nm": 8.1, "700 to 1350 nm": 3.5}, "mean_interband_ε2_from_800_to_2500_nm": 8.8}, "ground_state": {"method": "r²SCAN", "program": "dft", "energy_above_hull_meV_per_atom": 61, "magnetic_order": "none"}, "notes_on_the_results": {"notes": ["The free electrons' plasma energy is 2.83 eV (3.4 across c and 1.0 along c). The plasmon is given for light polarised across c, where the crystal conducts best. That polarisation's ε₁ first rises through zero at 0.87 eV, but with an ε₂ of 9.7 that is too damped to count as a plasmon. The lowest zero that is sharp, or has little loss, is the plasmon at 17.24 eV.", "Up to 8 eV, the mean ε₂ of the transitions between bands has a local peak of 20 at 3.3 eV. For light polarised across c, the ε₂ of the transitions between bands is already over 1 at 0.3 eV, the lowest energy that is looked at, so no onset is given. A clear window, in which it stays under 1 just above the plasmon, is looked for only where the plasmon lies under 5 eV.", "Between 0.5 and 5 eV, a small sphere of it in water absorbs with its most prominent peak at 0.84 eV, where its cross-section for each volume is 6.1 μm² per μm³ and ε is −1.7 + 9.8i for the polarisation that absorbs most. By 5 eV that cross-section has risen further, to 50. The sphere's plasmon needs ε₁ near −3.5 and a small ε₂.", "From 0.55 eV to 0.70 eV the crystal is hyperbolic: ε₁ is negative for one polarisation and positive for another, and in both larger in size than ε₂. The loss matters least at 0.64 eV, where ε is −22 + 19i across c and 18 + 2.8i along c. Its lower end is set by the negative ε₁, and just beyond it ε is −34 + 35i across c. Its upper end is set by the negative ε₁, and just beyond it ε is −14 + 14i across c."]}, "run_times": {"this_property": ["r²SCAN single point with independent-particle optics (11 atoms, 7×7×7 k-mesh, 167 bands, k·p interpolation between the k-points): 1.9 min on 4 vCPUs (AMD EPYC)."]}}